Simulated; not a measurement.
{"formula": "CaGe2O5", "space_group": "C2/c", "property": "dielectric response", "method": {"name": "r²SCAN perturbation theory, at 0 K", "program": "dft", "known_error": "In our tests against measurements, in r²SCAN, electronic permittivities of main-group and closed-shell compounds were typically 4% too high (65 crystals), and static ones under 20 were 4% off (85, mostly measured at room temperature)."}, "notes": ["The indices and the reflectance, at normal incidence, hold well below the gap and above the vibrations, and the polarisability is by Clausius and Mossotti's relation. A single permittivity is a mean over directions, and the single index and the reflectance follow from the mean electronic permittivity. The principal indices are listed lowest first, and the birefringence is their spread.", "Tensors have x along a and y in the plane of a and b, and a Born tensor is that of the atom at its site's listed position, with a row for each direction of the field. An element's sites are numbered in the structure's order.", "The listed frequencies are harmonic, at Γ and transverse, with each degenerate set given once. Stability away from Γ wasn't calculated.", "The remaining notes are on the crystal's structure and ground state.", "A measured crystal that otherwise matches it is reported with a distortion to a lower symmetry, which the calculated one lacks.", "The gap in r²SCAN is typically 20 to 30% too narrow, by our tests."], "structure": {"cell": {"a": 6.559, "b": 8.786, "c": 6.887, "beta": 113.22}, "sites": [["Ca", "4e", 0, 0.3291, 0.25], ["Ge", "4a", 0, 0, 0], ["Ge", "4e", 0, 0.685, 0.25], ["O", "4e", 0, 0.0689, 0.25], ["O", "8f", 0.1055, 0.2019, 0.6017], ["O", "8f", 0.1934, 0.44, 0.9266]], "relaxed_in": "r²SCAN", "starting_structure": "a calculated one from the Materials Project"}, "values": {"static_permittivity": 11.3, "electronic_permittivity": 3.54, "ionic_permittivity": 7.78, "refractive_index": 1.88, "principal_refractive_indices": [1.846, 1.891, 1.903], "birefringence": 0.057, "reflectance_below_the_gap": 0.093, "electronic_polarisability_Å3_per_formula_unit": 9.97, "static_permittivity_tensor": [[12.1, 0, -0.3], [0, 10.7, 0], [-0.3, 0, 11.1]], "electronic_permittivity_tensor": [[3.42, 0, 0.04], [0, 3.62, 0], [0.04, 0, 3.56]], "born_charges_e": [{"site": "Ca", "mean": 2.46, "tensor": [[2.45, 0, 0.11], [0, 2.67, 0], [0.05, 0, 2.28]]}, {"site": "Ge1", "mean": 4.29, "tensor": [[4.24, 0.36, -0.22], [0.39, 4.29, -0.1], [0.44, 0.04, 4.35]]}, {"site": "Ge2", "mean": 3.28, "tensor": [[3.12, 0, 0.41], [0, 3.55, 0], [-0.16, 0, 3.19]]}, {"site": "O1", "mean": -2.06, "tensor": [[-1.61, 0, 0.55], [0, -1.94, 0], [0.45, 0, -2.63]]}, {"site": "O2", "mean": -2.0, "tensor": [[-1.79, 0.21, 0.12], [0.2, -2.35, -0.46], [0.13, -0.46, -1.86]]}, {"site": "O3", "mean": -1.99, "tensor": [[-2.31, -0.48, -0.55], [-0.43, -1.93, -0.21], [-0.53, -0.28, -1.73]]}], "infrared_active_frequencies_cm-1": [130, 180, 183, 215, 249, 254, 266, 270, 293, 312, 313, 331, 336, 401, 407, 440, 473, 476, 546, 713, 741, 749, 816, 821], "permittivity_that_each_adds": [1.16, 0.12, 0.02, 0.1, 0.23, 0.3, 0.75, 0.46, 0.51, 0.19, 1.5, 0.04, 0.6, 0.21, 0.26, 0.19, 0.11, 0.21, 0.11, 0.28, 0.26, 0.18, 0.01, 0.0], "other_optical_frequencies_cm-1": [82, 121, 148, 188, 230, 264, 272, 283, 315, 345, 349, 416, 449, 462, 491, 531, 659, 713, 742, 828, 876], "highest_polar_longitudinal_frequency_cm-1": 852}, "measured": ["Measured on CaGe2O5 (phase not stated): static permittivity 10.9 (ceramic, at 10 GHz)."], "ground_state": {"method": "r²SCAN", "program": "dft", "energy_above_hull_meV_per_atom": 0, "magnetic_order": "none"}, "notes_on_the_results": {"notes": ["Of the 7.78 that the ions add to the mean permittivity, 1.50 comes from the vibration at 313 cm⁻¹ (kinetic energy 72% O and 24% Ge), 1.16 from that at 130 cm⁻¹ (66% Ca, 21% Ge and 13% O) and 0.75 from that at 266 cm⁻¹ (52% Ge, 31% O and 17% Ca). The polar vibrations' mean frequency, weighted by what each adds and taken over inverse squares, is 239 cm⁻¹.", "The lowest optical vibration's kinetic energy is 56% Ca and 37% O, and the highest one's 92% O.", "The structure's symmetry forbids piezoelectricity."]}, "run_times": {"this_property": ["r²SCAN DFPT Γ-point phonons, permittivity and Born charges with their ground state (16 atoms, 48 k-points, 360-point k-mesh for the field's response in a reduced basis): 3.9 min on 16 vCPUs (AMD EPYC)."]}}